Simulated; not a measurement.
{"material": "amorphous SiO₂/largely crystalline HfO₂ with an oxide layer of 75% Tb and 25% Ti", "family": "dipole layers between amorphous silica and largely crystalline hafnia", "design": {"dopant": "Ti", "codopant": "Tb", "share": 75}, "added_cations_1e14_per_cm2": {"Tb": 5.44, "Ti": 1.81}, "method": "Learned potentials made this structure. NEP89 quenched the two films, and PET-MAD relaxed them, and then, with every mass set to 25 u, melted the middle of the stack at 5000 K, held it at 3200 K for 4.5 ps, cooled it to 1400 K in 9 ps and then to 100 K, and relaxed it. r²SCAN in our DFT code at 500 eV (PAW, Γ point, dipole correction) then relaxed it for up to 12 steps, towards 0.12 eV/Å. Atoms tagged 0 stayed where the potentials put them, and those tagged 2 moved as one body. The undoped stacks' and crystalline oxides' values were calculated beforehand in our DFT code, with the same PAW files. A threshold shift is the vacuum step of a blank, which is the same stack with a layer of HfO₂, less this stack's. The learned potential is poor for open 4f shells, so it melted Y in place of Tb, and only the DFT relaxation tells the two apart. There Tb is trivalent, with its 4f electrons held in the core, so their levels are left out of the gap.", "check_against_measurements": "This method missed its check: for six elements, differences between mean shifts were 0.32 V off, where 0.25 was allowed and predicting no change gives 0.44. That supports a large change's direction, and not its size. The other quantities are unchecked. No measured shift was compared for Tb. Measured with Ti alone, in other stacks: about +0.25 V for 1 nm of its oxide (Maeng et al., Applied Physics Letters 96, 082905, 2010).", "limits": "There is no silicon channel, gate metal or fixed charge, and the layer was put at the interface by hand. The potentials have no explicit long-range electrostatics. PET-MAD's energies favour large dipoles more than r²SCAN's do, so it probably exaggerates differences between layers. The slab's free faces can set its gap. The melt's height is fixed by an assumed volume for each oxide, which the added thickness mostly repeats.", "note": "This is one small glass. Its step scatters from glass to glass by 0.6 to 1.2 V, depending on the layer, so only the mean of many is a prediction. A state's shares are as our DFT code divides it among the atoms, and another division would give other shares.", "caution": "Some of these results are doubtful; see the notes after them.", "zero_of_the_shifts": "The blank only adds HfO₂ to HfO₂, which should shift nothing, yet its vacuum step lies 0.26 ± 0.05 V from that of the stack with no layer, for an unknown cause. So the zero of these shifts is unsure by about that much, and those from the blank were mostly more negative than the measured ones. This layer's mean shift is negative from the blank and positive from the stack with no layer, so the calculation doesn't show which way it moves a threshold.", "threshold_shift_of_all_cells_V": {"mean": -0.257, "standard_error": 0.068, "cells": 128, "mean_from_the_stack_with_no_layer": 0.008}, "r2SCAN": {"vacuum_step_hafnia_less_silica_eV": -1.41, "slab_gap_eV": 3.614, "highest_filled_state_shares": {"Si": 0.0, "O": 0.95, "Hf": 0.05, "Tb": 0.0, "Ti": 0.0}, "lowest_empty_state_shares": {"Si": 0.0, "O": 0.27, "Hf": 0.05, "Tb": 0.04, "Ti": 0.64}, "threshold_shift_V": -0.374, "largest_force_left_eV_per_angstrom": 0.116, "dopants": {"Tb": {"effective_coordination_number": 5.7, "oxygen_bond_angstrom": 2.314, "share_of_its_oxygens_on_Si": 0.38, "share_of_its_oxygens_on_Hf": 0.67}, "Ti": {"effective_coordination_number": 4.17, "oxygen_bond_angstrom": 1.855, "share_of_its_oxygens_on_Si": 0.22, "share_of_its_oxygens_on_Hf": 0.78}}, "Si_O_Si_bridges": 42, "oxygens_on_one_Si": 12, "O_O_bonds": 0}, "structure_from_the_learned_potentials": {"cell_angstrom": [10.5, 10.5, 29.0], "elements": "Si Si Si O O Si O Si O O O O O Si O Si O Si O O O Si O O Si O O O O O Si Si Si O Si Si O Si O O O O Si O Si O O O O O Si Si O O O Si Si O O O Si O O Si O O O O O O O O O O Hf O Hf Hf Hf O O Hf O O O O O O Hf Hf O Hf Hf O O Hf Hf O O Hf Hf Hf O O O Hf O Hf O Hf Hf O O O O O Hf O O Hf O O O O O O O O O O Hf O O O O O Hf O O Hf O O O Hf O Tb O O Tb O Tb Tb Ti O O O O Tb O O Ti O Tb O O", "tags": "011111111000010101011101111100100011001111100111110000000001000010010111211122221121122112212122121221212111221211121122111121211211222121222221111111111111111111111", "positions_angstrom": [[6.223, 4.49, 6.442], [6.392, 4.387, 9.59], [8.583, 2.473, 10.661], [3.281, 3.043, 12.017], [8.423, 7.576, 12.19], [1.236, 5.865, 10.32], [1.09, 4.932, 9.037], [10.004, 7.32, 11.919], [10.194, 6.258, 10.713], [4.187, 0.811, 5.791], [7.568, 8.087, 5.893], [6.368, 3.982, 7.969], [7.666, 4.291, 5.694], [4.64, 7.086, 12.518], [9.73, 7.758, 7.374], [4.617, 2.453, 11.293], [4.166, 2.169, 7.985], [4.884, 1.334, 14.073], [9.373, 4.705, 7.628], [3.354, 0.742, 14.052], [8.662, 1.408, 14.799], [9.669, 1.932, 13.64], [4.89, 8.663, 6.246], [10.179, 3.396, 14.159], [7.69, 7.225, 13.609], [7.593, 3.714, 10.429], [6.698, 9.147, 10.367], [5.42, 1.944, 12.638], [3.679, 10.112, 8.085], [10.27, 10.38, 7.101], [7.288, 10.303, 9.354], [9.988, 9.17, 8.115], [6.169, 7.696, 6.702], [6.127, 0.39, 8.266], [6.168, 7.621, 9.921], [3.065, 4.575, 12.526], [9.416, 6.224, 5.344], [9.2, 7.764, 5.839], [9.89, 3.044, 9.892], [1.923, 5.113, 11.537], [4.939, 7.589, 10.999], [0.286, 8.682, 11.387], [1.535, 8.733, 10.217], [8.571, 9.499, 8.792], [10.389, 3.931, 8.641], [6.527, 5.99, 9.903], [7.885, 1.119, 10.1], [6.032, 0.318, 14.589], [2.092, 7.21, 10.068], [8.111, 8.343, 14.719], [9.216, 4.729, 5.998], [3.746, 9.859, 6.464], [6.428, 7.874, 8.325], [5.076, 3.48, 5.836], [2.205, 9.547, 5.924], [0.645, 10.102, 5.768], [0.906, 2.618, 6.099], [0.977, 9.071, 8.735], [0.717, 1.18, 5.296], [5.128, 3.668, 10.342], [3.995, 2.358, 6.365], [5.842, 6.102, 6.403], [2.51, 2.918, 5.973], [4.596, 0.791, 8.747], [4.484, 1.136, 10.332], [0.59, 2.769, 7.719], [10.373, 3.712, 5.422], [2.491, 9.78, 10.905], [10.183, 8.895, 5.073], [6.024, 7.399, 13.479], [1.205, 10.495, 16.568], [3.32, 7.768, 13.176], [9.716, 4.651, 22.105], [6.172, 8.778, 18.07], [8.01, 4.701, 18.425], [8.222, 4.101, 16.281], [0.967, 0.516, 22.398], [6.216, 8.425, 23.495], [2.712, 3.178, 23.497], [6.216, 9.898, 22.105], [4.512, 0.765, 20.266], [9.729, 2.242, 19.814], [6.215, 1.926, 21.912], [0.987, 0.831, 20.237], [7.933, 8.512, 19.962], [4.464, 1.882, 23.87], [0.966, 1.886, 23.87], [0.932, 8.543, 20.021], [6.213, 2.199, 19.779], [9.716, 3.18, 23.497], [2.717, 9.901, 22.111], [9.688, 7.396, 19.762], [6.213, 3.177, 23.497], [9.709, 6.03, 18.289], [0.966, 7.134, 23.871], [9.719, 8.429, 23.499], [4.5, 10.011, 18.614], [2.716, 1.929, 21.912], [6.354, 6.03, 18.163], [4.466, 0.515, 22.397], [4.463, 5.763, 22.39], [7.979, 10.016, 18.594], [6.219, 7.175, 21.908], [4.487, 6.04, 20.198], [7.962, 1.882, 23.868], [0.848, 10.075, 18.628], [9.722, 8.851, 18.132], [2.733, 2.233, 19.811], [7.967, 7.132, 23.864], [0.965, 5.768, 22.394], [6.22, 7.316, 19.73], [0.962, 4.329, 23.923], [7.953, 3.332, 19.976], [1.293, 8.672, 14.847], [4.443, 3.289, 19.861], [4.464, 4.323, 23.918], [0.922, 4.792, 18.53], [0.929, 6.013, 20.242], [9.722, 1.931, 21.913], [2.716, 8.427, 23.497], [2.591, 6.012, 18.307], [6.354, 3.38, 18.003], [0.368, 5.63, 15.791], [7.906, 0.799, 20.237], [7.964, 4.324, 23.919], [7.954, 6.001, 20.212], [9.718, 9.901, 22.11], [4.432, 8.517, 19.932], [1.057, 3.374, 20.018], [6.215, 4.648, 22.105], [1.732, 6.541, 14.581], [6.156, 0.832, 18.238], [4.467, 7.13, 23.864], [2.714, 7.178, 21.91], [9.726, 7.18, 21.911], [2.853, 0.852, 18.336], [7.964, 5.763, 22.392], [9.667, 0.832, 18.376], [2.713, 4.651, 22.108], [7.966, 0.513, 22.397], [4.468, 9.572, 23.922], [7.964, 9.573, 23.923], [0.968, 9.577, 23.927], [2.672, 7.353, 19.802], [8.984, 2.16, 12.19], [9.729, 9.951, 15.409], [4.439, 5.466, 12.441], [9.801, 3.537, 18.25], [6.221, 9.027, 15.732], [4.831, 2.372, 15.386], [2.011, 9.852, 12.971], [2.793, 1.7, 16.28], [9.385, 4.779, 15.081], [7.831, 10.279, 16.567], [4.123, 9.951, 16.436], [0.254, 0.691, 13.648], [2.562, 8.783, 18.166], [6.984, 1.967, 16.207], [0.257, 6.812, 13.236], [8.155, 5.759, 14.091], [2.597, 8.896, 16.285], [2.537, 4.775, 14.035], [4.475, 4.802, 18.302], [2.513, 3.388, 17.792], [3.155, 7.254, 15.921]]}, "structure_after_r2SCAN": {"cell_angstrom": [10.5, 10.5, 29.0], "elements": "Si Si Si O O Si O Si O O O O O Si O Si O Si O O O Si O O Si O O O O O Si Si Si O Si Si O Si O O O O Si O Si O O O O O Si Si O O O Si Si O O O Si O O Si O O O O O O O O O O Hf O Hf Hf Hf O O Hf O O O O O O Hf Hf O Hf Hf O O Hf Hf O O Hf Hf Hf O O O Hf O Hf O Hf Hf O O O O O Hf O O Hf O O O O O O O O O O Hf O O O O O Hf O O Hf O O O Hf O Tb O O Tb O Tb Tb Ti O O O O Tb O O Ti O Tb O O", "tags": "011111111000010101011101111100100011001111100111110000000001000010010111211122221121122112212122121221212111221211121122111121211211222121222221111111111111111111111", "positions_angstrom": [[6.223, 4.49, 6.442], [6.371, 4.426, 9.571], [8.536, 2.487, 10.631], [3.235, 3.102, 11.94], [8.424, 7.627, 12.073], [1.249, 5.87, 10.284], [1.12, 4.894, 9.037], [10.003, 7.297, 11.891], [10.207, 6.272, 10.657], [4.187, 0.811, 5.791], [7.568, 8.087, 5.893], [6.368, 3.982, 7.969], [7.666, 4.291, 5.694], [4.587, 7.127, 12.432], [9.73, 7.758, 7.374], [4.582, 2.542, 11.21], [4.166, 2.169, 7.985], [4.844, 1.462, 13.927], [9.373, 4.705, 7.628], [3.329, 0.863, 13.852], [8.671, 1.497, 14.727], [9.673, 2.015, 13.571], [4.89, 8.663, 6.246], [10.164, 3.5, 14.047], [7.642, 7.305, 13.475], [7.518, 3.704, 10.435], [6.686, 9.151, 10.366], [5.436, 2.124, 12.544], [3.679, 10.112, 8.085], [10.27, 10.38, 7.101], [7.284, 10.3, 9.349], [9.988, 9.17, 8.115], [6.169, 7.696, 6.702], [6.127, 0.39, 8.266], [6.159, 7.632, 9.905], [3.05, 4.612, 12.506], [9.416, 6.224, 5.344], [9.2, 7.764, 5.839], [9.843, 3.068, 9.877], [1.888, 5.19, 11.567], [4.871, 7.594, 10.902], [0.371, 8.628, 11.411], [1.579, 8.709, 10.184], [8.571, 9.499, 8.792], [10.389, 3.931, 8.641], [6.556, 6.014, 9.915], [7.876, 1.12, 10.078], [5.979, 0.435, 14.427], [2.122, 7.192, 9.992], [8.061, 8.427, 14.571], [9.216, 4.729, 5.998], [3.746, 9.859, 6.464], [6.428, 7.874, 8.325], [5.076, 3.48, 5.836], [2.205, 9.547, 5.924], [0.645, 10.102, 5.768], [0.906, 2.618, 6.099], [0.977, 9.071, 8.735], [0.717, 1.18, 5.296], [5.047, 3.764, 10.255], [3.995, 2.358, 6.365], [5.842, 6.102, 6.403], [2.51, 2.918, 5.973], [4.596, 0.791, 8.747], [4.481, 1.179, 10.319], [0.59, 2.769, 7.719], [10.373, 3.712, 5.422], [2.523, 9.788, 10.829], [10.183, 8.895, 5.073], [5.977, 7.494, 13.352], [1.142, 10.589, 16.351], [3.264, 7.806, 13.08], [9.588, 4.805, 21.847], [6.048, 8.922, 17.874], [7.882, 4.857, 18.206], [8.168, 4.212, 16.049], [0.839, 0.67, 22.14], [6.088, 8.578, 23.237], [2.584, 3.332, 23.24], [6.088, 10.052, 21.848], [4.396, 0.925, 20.023], [9.618, 2.403, 19.56], [6.087, 2.08, 21.655], [0.874, 0.993, 19.987], [7.826, 8.65, 19.727], [4.336, 2.035, 23.612], [0.838, 2.04, 23.613], [0.812, 8.7, 19.782], [6.092, 2.362, 19.535], [9.588, 3.334, 23.24], [2.589, 10.055, 21.854], [9.577, 7.539, 19.509], [6.085, 3.33, 23.239], [9.546, 6.201, 18.021], [0.838, 7.288, 23.613], [9.591, 8.582, 23.242], [4.387, 10.165, 18.402], [2.588, 2.082, 21.654], [6.243, 6.192, 17.9], [4.338, 0.668, 22.139], [4.335, 5.916, 22.133], [7.865, 10.153, 18.386], [6.091, 7.328, 21.65], [4.365, 6.186, 19.925], [7.834, 2.035, 23.611], [0.745, 10.221, 18.403], [9.625, 9.003, 17.866], [2.604, 2.409, 19.551], [7.839, 7.285, 23.606], [0.837, 5.921, 22.137], [6.091, 7.458, 19.478], [0.834, 4.482, 23.666], [7.834, 3.484, 19.754], [1.214, 8.666, 14.72], [4.32, 3.447, 19.583], [4.336, 4.476, 23.661], [0.782, 4.959, 18.194], [0.783, 6.165, 19.967], [9.594, 2.084, 21.656], [2.588, 8.58, 23.24], [2.458, 6.165, 18.063], [6.259, 3.534, 17.767], [0.408, 5.597, 15.805], [7.787, 0.952, 19.992], [7.836, 4.478, 23.662], [7.823, 6.145, 19.965], [9.59, 10.055, 21.853], [4.307, 8.672, 19.719], [0.938, 3.537, 19.728], [6.087, 4.802, 21.848], [1.696, 6.556, 14.54], [6.048, 0.977, 18.008], [4.339, 7.283, 23.606], [2.586, 7.332, 21.653], [9.598, 7.334, 21.654], [2.75, 1.01, 18.088], [7.836, 5.917, 22.135], [9.556, 0.976, 18.124], [2.585, 4.804, 21.851], [7.838, 0.666, 22.14], [4.34, 9.725, 23.664], [7.836, 9.727, 23.665], [0.84, 9.73, 23.67], [2.554, 7.482, 19.56], [8.939, 2.197, 12.151], [9.643, 10.015, 15.31], [4.419, 5.504, 12.415], [9.657, 3.686, 18.01], [6.118, 9.106, 15.54], [4.753, 2.485, 15.235], [1.984, 9.914, 12.88], [2.646, 1.862, 16.014], [9.358, 4.9, 14.928], [7.7, 10.37, 16.373], [4.035, 10.059, 16.219], [0.272, 0.795, 13.565], [2.471, 8.926, 17.97], [6.916, 2.078, 16.027], [0.142, 6.713, 13.248], [8.068, 5.834, 13.953], [2.535, 8.991, 16.106], [2.536, 4.789, 14.025], [4.349, 4.948, 17.993], [2.39, 3.54, 17.52], [3.147, 7.342, 15.79]]}, "notes_on_the_results": {"known_limit": "Where our DFT code holds a lanthanide's 4f shell in the core, it uses pslibrary's PAW files with an added f projector. That projector was set by agreement with VASP, so a repeat in VASP isn't wholly independent. "}, "run_times": ["melt and quench of 2 cells with the learned potential PET-MAD, 64 runs (165 atoms): 2,053 to 5,616 s each on 4 vCPUs (AMD EPYC, Intel Xeon).", "r²SCAN relaxation in our DFT code, 128 runs (165 atoms): 130 to 933 s each on 16 vCPUs (AMD EPYC, Intel Xeon).", "HSE06 single point in our DFT code, 4 runs (165 atoms): 661 to 766 s each on 16 vCPUs (AMD EPYC)."]}